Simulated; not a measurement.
{"formula": "SrIrSiO6", "space_group": "P312", "property": "band gap and magnetic moments under pressure", "method": {"name": "r²SCAN, from cells of slightly less and more volume with the shape and atoms relaxed, at 0 K", "program": "dft", "known_error": "In our tests of r²SCAN on nine mostly stiff crystals without moments, the gap's dE/d ln V was on average 1.0 eV from the measured one and its dE/dP 7 meV per GPa, though a soft crystal's error per GPa can be many times that, and those tests say nothing of a magnet's slopes."}, "notes": ["The slopes leave out spin–orbit coupling, which can change them.", "The remaining notes are on the crystal's structure and ground state.", "The magnetic orders were compared without spin–orbit coupling, which is strong on Ir, and can change which is lowest.", "r²SCAN can choose the wrong magnetic order, or give one to a crystal that really has none."], "caution": "Some of these results are doubtful; see the notes after them.", "values": {"gap_slope_with_pressure_meV_per_GPa": -3.5, "gap_slope_with_log_volume_eV": 0.4, "least_direct_gap_slope_with_log_volume_eV": 0.4, "log_moment_slope_with_log_volume": 0.03, "hydrostatic_bulk_modulus_GPa": 115}, "structure": {"cell": {"a": 4.951, "c": 5.405}, "sites": [["Sr", "1a", 0, 0, 0], ["Ir", "1d", "1/3", "2/3", 0.5], ["Si", "1f", "2/3", "1/3", 0.5], ["O", "6l", 0.386, 0.0212, 0.3124]], "relaxed_in": "r²SCAN", "starting_structure": "a calculated one from the Alexandria database"}, "ground_state": {"method": "r²SCAN", "program": "dft", "energy_above_hull_meV_per_atom": 76, "band_gap_eV": 0.48, "band_gap_with_spin_orbit_eV": 0.43, "magnetic_order": "antiferromagnetic"}, "notes_on_the_results": {"notes": ["With 2% less and more volume (steps of 0.02 in ln V), and the shape and atoms relaxed, in the same magnetic order, the pressure changes by +2.40 and −2.19 GPa, which is a bulk modulus of 115 GPa. Each 1% of volume changes a by 0.19% and c by 0.63%.", "The r²SCAN gap changes by −9 meV when squeezed and by +7 meV when stretched, so dE/d ln V is 0.40 eV and dE/dP is −3.5 meV per GPa.", "The gap stays direct, so the least direct gap has nearly the same slope.", "The integral of the spin density's size, which is 0.32 μB per atom, changes by −0.06% when squeezed and by +0.06% when stretched, so d ln m/d ln V is 0.03.", "A slope of under 1 eV in the volume is within the method's error, so even its sign is unsure.", "The remaining notes are on the crystal's structure and ground state.", "Without a U, the gap in r²SCAN of a compound with moments on an open d shell can be several times too narrow."]}, "run_times": {"this_property": ["r²SCAN relaxation in a fixed cell, 7 runs (18 atoms, 168 k-points, spin-polarised): from 21 s (1 step) to 42 s (5 steps) on 16 vCPUs (AMD EPYC), summing to 3.8 min.", "r²SCAN single point with band energies, 3 runs (18 atoms, 168 k-points, spin-polarised): from 24 s (bands at 48 k-points) to 31 s (bands at 70 k-points) on 16 vCPUs (AMD EPYC), summing to 84 s.", "Together these used 83 vCPU-minutes."]}}